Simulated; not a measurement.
{"formula": "TlAgPuCl5", "space_group": "C2/c", "property": "magnetic ground state among collinear orders", "method": {"name": "r²SCAN+rVV10", "program": "dft", "known_error": "On compounds of Ce, Yb and the actinides in our tests, it told rightly whether a magnet has a net moment or is an antiferromagnet in 29 of 41, and gave moments to 30 of 43 that have no magnetic order."}, "notes": ["The moments are spins alone, and a site's is that within a sphere whose radius is about 0.4 of its atom's shortest bond.", "The values with spin–orbit coupling rest on a further run, with no atom moved and the spins started along c. All the others leave it out. A small change in an actinide's spin doesn't show that the coupling matters little.", "A partly filled 5f shell has several states in r²SCAN, and a calculation can end in one that is up to 0.1 eV per atom above the lowest, with another gap and another ranking of the magnetic orders.", "The moments on plutonium are the spins alone, without the orbital moment, which opposes the spin and is usually as large or larger. The real moments on plutonium, and their order, may be quite different, or they may vanish. With five 5f electrons plutonium's real moment is about 1 μB at most, and with six it is zero, so a larger spin here doesn't mean a larger real moment.", "r²SCAN puts the filled 5f levels of plutonium too high and the empty ones too low, so the real gap may be much wider than r²SCAN's, as it was by 1.5 to 2 eV in our tests of three dioxides.", "With spin–orbit coupling a gap in r²SCAN+rVV10 is usually too narrow, so it needn't be nearer the real one than the gap without."], "caution": "Some of these results are doubtful; see the notes after them.", "structure": {"cell": {"a": 8.448, "b": 11.701, "c": 9.723, "beta": 105.47}, "sites": [["Tl", "4e", 0, 0.3784, 0.25], ["Ag", "4e", 0, 0.6539, 0.25], ["Pu", "4a", 0, 0, 0], ["Cl", "4e", 0, 0.109, 0.25], ["Cl", "8f", 0.1377, 0.1947, 0.622], ["Cl", "8f", 0.191, 0.4225, 0.9822]], "relaxed_in": "r²SCAN+rVV10", "starting_structure": "a calculated one from the Alexandria database"}, "values": {"magnetic_order": "ferromagnetic", "kind_of_order_is_decided_in_this_method": false, "net_moment_μB_per_formula_unit": 5.0, "magnetisation_T": 0.25, "site_moments_μB": {"Pu": 4.7}, "with_spin_orbit": {"sizes_of_spin_moments_μB": {"Pu": 4.54}, "net_spin_moment_μB_per_formula_unit": 4.86}, "without_it_on_the_same_k_points": {"sizes_of_spin_moments_μB": {"Pu": 4.7}, "net_spin_moment_μB_per_formula_unit": 5.0}, "list_of_orders": [{"order": "parallel spins", "energy_meV_per_magnetic_atom": 0}, {"order": "spins opposed in none of the Pu–Pu pairs at 4.86 Å and half at 7.22 Å", "energy_meV_per_magnetic_atom": 0.1}, {"order": "spins opposed in none of the Pu–Pu pairs at 4.86 Å and all at 7.22 Å", "energy_meV_per_magnetic_atom": 0.2}, {"order": "spins opposed in half of the Pu–Pu pairs at 4.86 Å and none at 7.22 Å", "energy_meV_per_magnetic_atom": 1.6}, {"order": "spins opposed in all of the Pu–Pu pairs at 4.86 Å and none at 7.22 Å", "energy_meV_per_magnetic_atom": 3.3}]}, "ground_state": {"method": "r²SCAN+rVV10", "program": "dft", "energy_above_hull_meV_per_atom": 79}, "notes_on_the_results": {"notes": ["By their coarse meshes of k-points, the list's energies can be several meV off.", "The crystal's relaxation moved far from the starting structure.", "The magnetic order is undecided, since the lowest states are too close to rank with confidence. One of them has opposed spins and no net moment, and the values are for another.", "This is the lowest state found from 12 collinear starts. The list's distances and energies, per Pu, are from rougher runs with fewer k-points, on the structure relaxed from parallel spins. With the full k-points, and relaxed only where that promised a gain, the best other state lies 0.1 meV per Pu higher. The list leaves out further states, from +1.7 up."]}}